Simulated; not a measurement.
{"formula": "ThCl4", "space_group": "I4_1/amd", "property": "dielectric response", "method": {"name": "r²SCAN perturbation theory for the field, and r²SCAN+rVV10 finite displacements for the vibrations, at 0 K", "program": "dft", "known_error": "In our tests against measurements, in r²SCAN, electronic permittivities of main-group and closed-shell compounds were typically 4% too high (65 crystals), and static ones under 20 were 4% off (85, mostly measured at room temperature)."}, "notes": ["The indices and the reflectance, at normal incidence, hold well below the gap and above the vibrations, and the polarisability is by Clausius and Mossotti's relation. A single permittivity is a mean over directions, and the single index and the reflectance follow from the mean electronic permittivity. The principal indices are listed lowest first, and the birefringence is their spread.", "Tensors have x along a and y in the plane of a and b, and a Born tensor is that of the atom at its site's listed position, with a row for each direction of the field.", "The listed frequencies are harmonic, at Γ and transverse, with each degenerate set given once. Stability away from Γ wasn't calculated.", "The values leave out spin–orbit coupling.", "The remaining notes are on the crystal's structure and ground state.", "A real form can lie above another if it is made at high pressure or temperature. DFT can also misrank two forms, as r²SCAN puts rutile above anatase, and hcp Co above bcc.", "The gap of a halide in r²SCAN+rVV10 is typically 25 to 35% too narrow, by our tests.", "With spin–orbit coupling a gap in r²SCAN+rVV10 is usually too narrow, so it needn't be nearer the real one than the gap without."], "caution": "Some of these results are doubtful; see the notes after them.", "structure": {"origin_choice": 2, "cell": {"a": 8.508, "c": 7.46}, "sites": [["Th", "4a", 0, 0.75, 0.125], ["Cl", "16h", 0, 0.0629, 0.2024]], "relaxed_in": "r²SCAN+rVV10", "starting_structure": "a measured one from the Crystallography Open Database"}, "values": {"static_permittivity": 9.54, "electronic_permittivity": 3.63, "ionic_permittivity": 5.91, "refractive_index": 1.91, "principal_refractive_indices": [1.847, 1.934, 1.934], "birefringence": 0.088, "reflectance_below_the_gap": 0.097, "electronic_polarisability_Å3_per_formula_unit": 15.1, "static_permittivity_tensor": [[11.1, 0, 0], [0, 11.1, 0], [0, 0, 6.43]], "electronic_permittivity_tensor": [[3.74, 0, 0], [0, 3.74, 0], [0, 0, 3.41]], "born_charges_e": [{"site": "Th", "mean": 5.21, "tensor": [[5.72, 0, 0], [0, 5.72, 0], [0, 0, 4.17]]}, {"site": "Cl", "mean": -1.3, "tensor": [[-0.47, 0, 0], [0, -2.39, 0.42], [0, 0.47, -1.04]]}], "infrared_active_frequencies_cm-1": [97, 153, 163, 224, 259], "permittivity_that_each_adds": [2.52, 0.94, 1.0, 1.44, 0.0], "other_optical_frequencies_cm-1": [12, 55, 62, 70, 73, 104, 130, 177, 186, 201, 209, 262, 275, 301, 320], "highest_polar_longitudinal_frequency_cm-1": 298}, "ground_state": {"method": "r²SCAN+rVV10", "program": "dft", "energy_above_hull_meV_per_atom": 14, "magnetic_order": "none"}, "notes_on_the_results": {"notes": ["Of the 5.91 that the ions add to the mean permittivity, 2.52 comes from the vibration at 97 cm⁻¹ (kinetic energy 77% Cl and 23% Th), 1.44 from that at 224 cm⁻¹ (85% Cl and 15% Th) and 1.00 from that at 163 cm⁻¹ (69% Cl and 31% Th). The polar vibrations' mean frequency, weighted by what each adds and taken over inverse squares, is 126 cm⁻¹.", "The lowest optical vibration's kinetic energy is 100% Cl, and the highest one's 100% Cl.", "The lowest frequency is too near zero to tell whether the crystal would distort, since for such a vibration a real one under 20 cm⁻¹ can't be told from an imaginary one.", "The structure's symmetry forbids piezoelectricity.", "The remaining notes are on the crystal's structure and ground state.", "The crystal lies 14 meV per atom above another structure of this formula, one from the Materials Project in space group I4_1/a."]}, "run_times": {"this_property": ["r²SCAN+rVV10 finite-difference Γ-point phonons with their ground state (10 atoms, 32 k-points): 26 s on 16 vCPUs (AMD EPYC).", "r²SCAN DFPT permittivity and Born charges with their ground state (10 atoms, 32 k-points, further k-points of its own for the field's response): 18 s on 4 vCPUs (AMD EPYC).", "Together these used 8.1 vCPU-minutes."]}}